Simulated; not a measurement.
{"formula": "Ba2Ag(BO3)2", "space_group": "C2/m", "property": "altermagnetism and spin splitting", "method": {"name": "r²SCAN", "program": "dft", "known_error": "Its classing of a given order agreed with a second analysis for all 137 antiferromagnets in our tests, so it is as sure as the calculated order and structure."}, "notes": ["The remaining notes are on the crystal's structure and ground state.", "r²SCAN can choose the wrong magnetic order, or give one to a crystal that really has none."], "caution": "The crystal's structure or ground state is in some doubt; see the notes after the results.", "structure": {"cell": {"a": 10.589, "b": 5.175, "c": 6.362, "beta": 115.42}, "sites": [["Ag", "2a", 0, 0, 0], ["Ba", "4i", 0.1963, 0, 0.7003], ["B", "4i", 0.481, 0, 0.2366], ["O", "4i", 0.3405, 0, 0.1606], ["O", "8j", 0.0594, 0.2729, 0.2813]], "relaxed_in": "r²SCAN", "starting_structure": "a calculated one from the Open Quantum Materials Database"}, "values": {"is_altermagnet": false, "largest_spin_moment_within_a_sphere_μB": 0.31}, "ground_state": {"method": "r²SCAN", "program": "dft", "energy_above_hull_meV_per_atom": 0, "magnetic_order": "antiferromagnetic"}, "notes_on_the_results": {"notes": ["In the calculated order, spins are opposed in all of the Ag–Ag pairs at 5.17 Å and in half at 5.89 Å. The real crystal's pattern can be another.", "It isn't an altermagnet, since a translation takes one spin's atoms to the other's, which makes the two spins' bands the same at every k-point. None of the orders that were searched is one.", "The remaining notes are on the crystal's structure and ground state.", "Without a U, the gap in r²SCAN of a compound with moments on an open d shell can be several times too narrow."]}}